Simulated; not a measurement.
{"formula": "ZnMnTeSe", "space_group": "R3m", "property": "magnetic ordering temperature, exchange couplings and magnons", "method": {"name": "r²SCAN linear response, with a classical Monte Carlo", "program": "The DFT code and UppASD 6.0.2", "known_error": "On insulators it came within a fifth of the measured ordering temperature for 10 of 16 in our first test, but within a quarter for only 3 of 11 in a second, where it gave 0.5 to 5 times the measured one."}, "notes": ["These values belong to the calculated collinear order, which may well not be the real one, and another order would have others.", "The spins are turned slightly, with all the electrons free to relax, and the energy is mapped on E = −Σ J e·e over pairs of unit vectors, so a positive J favours parallel spins.", "The response is on a k-mesh of 96 points, with 92 empty bands and a smearing of 0.05 eV.", "The model leaves out anisotropy, which can hold a collinear order against a small gain.", "The Curie–Weiss temperature is much rougher than an ordering temperature, and can have the wrong sign where couplings compete.", "A coupling's neighbours are the number of such pairs that an atom of its first site has, on average.", "With the same couplings, quantum spins S would have mean-field and Curie–Weiss temperatures (S + 1)/S times as large as these classical ones.", "For Cr, Mn, Fe and Ni, r²SCAN's couplings are about 1.1 to 1.7 times too strong (judging by Alaei et al., arXiv:2504.15764). Classical spins order too low, which partly hides that in the temperature.", "The values leave out spin–orbit coupling.", "The remaining notes are on the crystal's structure and ground state.", "Without a U, the gap in r²SCAN+rVV10 of a compound with moments on an open d shell can be several times too narrow.", "With spin–orbit coupling a gap in r²SCAN+rVV10 is usually too narrow, so it needn't be nearer the real one than the gap without.", "r²SCAN+rVV10 can choose the wrong magnetic order, or give one to a crystal that really has none."], "caution": "Some of these results are doubtful; see the notes after them.", "values": {"neel_temperature_K": null, "mean_field_temperature_K": null, "curie_weiss_temperature_K": -345, "model_keeps_the_order": false, "magnon_bandwidth_meV": null, "mean_spins_with_what_they_induce_μB": {"Mn": 4.9}, "chief_couplings": [{"pair": "Mn–Mn", "distance_Å": 4.22, "neighbours": 6, "spins": "67% opposed", "J_meV": -14.0}, {"pair": "Mn–Mn", "distance_Å": 7.31, "neighbours": 6, "spins": "67% opposed", "J_meV": 0.26}, {"pair": "Mn–Mn", "distance_Å": 8.41, "neighbours": 6, "spins": "opposed", "J_meV": -1.0}]}, "structure": {"cell": {"a": 4.222, "c": 20.557}, "sites": [["Zn", "3a", 0, 0, 0], ["Mn", "3a", 0, 0, 0.4881], ["Te", "3a", 0, 0, 0.6211], ["Se", "3a", 0, 0, 0.1193]], "relaxed_in": "r²SCAN+rVV10", "starting_structure": "a calculated one from the Alexandria database"}, "ground_state": {"method": "r²SCAN+rVV10", "program": "dft", "energy_above_hull_meV_per_atom": 37, "magnetic_order": "antiferromagnetic"}, "notes_on_the_results": {"notes": ["In this calculation it is an insulator.", "All of one atom's couplings add up to: Mn +32.1 meV. In such a sum each counts as positive where it favours this order. The model fades them out between 7 and 14 Å, and each sum is of the faded ones, though the chief couplings are given whole. In the model, parallel spins lie 61 meV per spin above this order, with the structure held.", "Cooled in UppASD, the model ends in a spiral or canted state, 5.7 meV per spin below this order. That gain is 26.2% of the cooled state's energy. In that state the Mn–Mn pairs at 4.22 Å that are parallel in this order have a mean cosine of −0.38, and the Mn–Mn pairs at 4.22 Å that are opposed in this order have a mean cosine of −0.56.", "In a classical Monte Carlo (UppASD) the cooled state orders at 58 K, against 169 K in mean field. Since that state isn't the collinear order that was calculated, neither of its temperatures is given as a value. Couplings from small turns may not hold so far from the calculated order, so they suggest only that turning some spins would lower it. In one direction its order has next to no stiffness, since its layers or chains are hardly coupled or since couplings cancel, and a lone layer or chain of such spins never quite orders. So the Monte Carlo's figure is only an estimate: the temperature at which the order spreads across the finite sample that was simulated, or across one of its layers. Whether and where the real crystal orders would depend on its anisotropy and on quantum fluctuations, which are left out.", "The remaining notes are on the crystal's structure and ground state.", "A non-collinear magnetic order, of which none was calculated, is likely to be lower.", "In its magnetic order, a distortion strains the crystal by up to 0.3%, which is averaged out in the structure that is given."]}, "run_times": {"this_property": ["r²SCAN single point (8 atoms, 80 k-points, spin-polarised, light settings): 18 s on 4 vCPUs (AMD EPYC).", "r²SCAN single point with exchange couplings (8 atoms, 96 k-points, spin-polarised): 1.9 min on 16 vCPUs (AMD EPYC).", "UppASD, classical Heisenberg Monte Carlo temperature scan with the model's ground state (2 spins and 98 couplings per cell, supercells of some thousands of spins): 47 s on 16 vCPUs (Intel Xeon).", "Together these used 44 vCPU-minutes."]}}